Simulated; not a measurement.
{"formula": "SeS", "space_group": "C2", "property": "second-order optical susceptibility", "method": {"name": "r²SCAN perturbation theory to third order, for the electrons at low frequency with the ions held, on the structure from r²SCAN+rVV10", "program": "The DFT code, with our own scripts for the figures over directions", "known_error": "In our tests on 17 crystals with gaps over 1.5 eV in r²SCAN, a main entry was typically 15% from the one measured with infrared light and at worst 3 times it, in NaNO₂, and small entries were far rougher."}, "notes": ["The response has local fields but no excitons, and keeps r²SCAN's own gap, which is about 1.8 eV on its k-mesh, though a mesh can miss the band edges.", "d is half of χ⁽²⁾, in Voigt's notation with x along a, y along b and z normal to both. Symmetry, and Kleinman's at low frequency, gives the entries that aren't listed, and all change sign in the inverted crystal.", "A powder's d is Kurtz and Perry's root mean square over orientations, which ignores phase matching. The largest d is a size, without its sign.", "The remaining notes are on the crystal's structure and ground state.", "The gap in r²SCAN+rVV10 is typically 20 to 30% too narrow, by our tests."], "values": {"powder_d_pm_per_V": 21.9, "largest_d_with_pump_and_harmonic_polarised_alike_pm_per_V": 30.9, "light_polarised_for_that_d": "at θ = 53° from z and φ = 52° from x", "d_pm_per_V": {"d14": 24.8, "d22": 11.5, "d16": -5.89, "d23": 4.44}, "refractive_indices_for_light_polarised": {"along b": 2.273, "at θ = 88° from z and φ = 180° from x": 2.473, "at θ = 2° from z and φ = 0° from x": 2.941}, "miller_ratio_pm_per_V": 0.122}, "structure": {"cell": {"a": 5.407, "b": 8.288, "c": 4.858, "beta": 94.71}, "sites": [["Se", "4c", 0.1917, 0, 0.4232], ["S", "4c", 0.171, 0.7974, 0.0883]], "relaxed_in": "r²SCAN+rVV10", "starting_structure": "a calculated one from the Alexandria database"}, "ground_state": {"method": "r²SCAN+rVV10", "program": "dft", "energy_above_hull_meV_per_atom": 46, "magnetic_order": "none"}, "notes_on_the_results": {"notes": ["Miller's ratio is the powder's d over the cube of the mean linear susceptibility. The run bounds its own numerical error at 0.02 pm/V in an entry of d."]}, "run_times": {"this_property": ["r²SCAN DFPT Raman tensors and χ⁽²⁾ with their ground state (4 atoms, 5×5×5 k-mesh, 8×8×8 k-mesh for the density and further k-points of its own for the field's response): 79 s on 16 vCPUs (AMD EPYC)."]}}